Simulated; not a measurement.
{"formula": "GeAsTe3", "space_group": "P2_1/m", "property": "band gap", "method": {"name": "HSE06, without phonons or spin–orbit coupling, but for the values that name the coupling", "program": "dft", "known_error": "In our tests HSE06 closed several narrow gaps, of up to 0.3 eV, and an optical one of 0.75 eV. A zero can also be false where the real crystal has a lower symmetry."}, "notes": ["The calculation keeps the crystal's symmetry, so it could miss a gap that needs orbitals or charges to order, or atoms to pair."], "caution": "The crystal's structure or ground state is in some doubt; see the notes after the results.", "structure": {"cell": {"a": 7.128, "b": 3.934, "c": 10.529, "beta": 103.98}, "sites": [["Ge", "2e", 0.2267, 0.25, 0.0036], ["As", "2e", 0.3803, 0.25, 0.3507], ["Te", "2e", 0.5157, 0.25, 0.8295], ["Te", "2e", 0.7468, 0.25, 0.495], ["Te", "2e", 0.9672, 0.25, 0.1656]], "relaxed_in": "r²SCAN+rVV10", "starting_structure": "a calculated one from the Alexandria database"}, "values": {"band_gap_eV": 0.0, "band_gap_with_spin_orbit_eV": 0.0}, "ground_state": {"method": "r²SCAN+rVV10", "program": "dft", "energy_above_hull_meV_per_atom": 52, "band_gap_eV": 0.0, "band_gap_with_spin_orbit_eV": 0.0, "magnetic_order": "none"}, "notes_on_the_results": {"notes": ["When HSE06 is made self-consistent with spin–orbit coupling, there is still no gap.", "The remaining notes are on the crystal's structure and ground state.", "Another structure of this formula, one built by analogy with a form of SnGeTe₃, in space group P-31m, whose strongest bonds, judged by their lengths, form layers, lies 37 meV per atom below the crystal."]}, "run_times": {"this_property": ["HSE06 single point with band energies (10 atoms, 48 k-points, bands at 11 k-points): 4.1 min on 16 vCPUs (Intel Xeon).", "r²SCAN+SOC single point with band energies (10 atoms, 100 k-points, with a search for the band edges over many further k-points): 41 s on 16 vCPUs (AMD EPYC).", "HSE06+SOC single point with band energies (10 atoms, 48 k-points, bands at 3 k-points): 12 min on 32 vCPUs (AMD EPYC).", "r²SCAN single point (10 atoms, 36 k-points): 10 s on 4 vCPUs (AMD EPYC).", "r²SCAN single point (10 atoms, 336 k-points): 13 s on 16 vCPUs (AMD EPYC).", "r²SCAN single point with band energies (10 atoms, 150 k-points, bands at 246 k-points): 13 s on 16 vCPUs (AMD EPYC).", "Together these used 8.0 vCPU-hours."]}}